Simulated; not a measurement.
{"formula": "LaBeThN3", "space_group": "P2_1/m", "property": "relaxed structure and formation energy", "method": {"name": "r²SCAN", "program": "our DFT code", "known_error": "On compounds other than oxides and halides in our tests, it missed measured formation enthalpies by 0.06 eV per atom and volumes by 1.6% on average. Its competing phases and elements may have used any of our builds. Put on one zero, their energies agreed within 0.13 meV per atom in nine of ten, but about one magnetic run in fifty ended in another state."}, "notes": ["A learned potential took the relaxation's first steps, and DFT finished it. No distortion of lower symmetry was looked for, except any that an order of spins or orbitals brings, so the crystal may be unstable against one.", "The values with spin–orbit coupling rest on a further run, with no atom moved. All the others leave it out. In our tests on ThN and ThTe, the coupling raised the formation energy by 0.01 eV per atom in our DFT code, but by 0.06 and 0.03 in VASP.", "The hull is built from a list of measured and predicted phases of these elements, in the same method. Most of those were relaxed by a learned potential and then loosely by DFT, which in a few left the potential's cell as it was.", "In our tests the cohesive energies of Th to Cm missed by up to 1 eV per atom.", "A label such as N1 counts that element's sites, in the structure's order.", "The formation energy is relative to double hcp La, hcp Be, fcc Th and N₂ molecules.", "Our list of phases has no other structure of this formula, so none was compared.", "Thorium has no stable isotope, so this crystal is radioactive."], "values": {"formation_energy_eV_per_atom": -1.518, "energy_above_hull_meV_per_atom": 47, "cohesive_energy_eV_per_atom": 6.19, "band_gap_eV": 0.84, "gap_is_direct": false, "least_direct_gap_eV": 1.0, "density_g_per_cm3": 7.69, "volume_Å3_per_atom": 15.18, "magnetic_order": "none", "formation_energy_with_spin_orbit_eV_per_atom": -1.52, "band_gap_with_spin_orbit_eV": 0.75, "least_direct_gap_with_spin_orbit_eV": 0.99, "dimensions_of_bonding": 3, "is_polar": false, "nearest_neighbours_Å": {"Be–N": 1.66, "Th–N": 2.4, "La–N": 2.53}, "neighbours": {"La": "7 N at 2.53 to 2.80 Å, 3 Be at 2.93 Å, 4 La (2 at 3.50 and 2 at 3.96 Å) and 4 Th (1 at 3.67, 2 at 3.78 and 1 at 3.87 Å) [1 more N at 3.31 Å]", "Be": "4 N (1 at 1.66, 1 at 1.69 and 2 at 2.00 Å, the nearest two 122° apart) [BeN₄, with angles of 100, 107 and 122°]", "Th": "6 N at 2.40 to 2.48 Å, 2 Be at 2.94 Å, 4 Th (2 at 3.50 and 2 at 3.72 Å) and 4 La (1 at 3.67, 2 at 3.78 and 1 at 3.87 Å) [ThN₆ octahedron, angles 75 to 118°]", "N1": "3 Be (1 at 1.66 and 2 at 2.00 Å), 1 Th at 2.41 Å and 2 La at 2.71 Å", "N2": "1 Be at 1.69 Å, 2 Th at 2.47 Å and 3 La (1 at 2.53 and 2 at 2.80 Å)", "N3": "3 Th (1 at 2.40 and 2 at 2.48 Å) and 2 La at 2.64 Å"}, "shortest_distances_of_other_pairs_Å": {"Be–Be": 2.38}, "lowest_mixture_of_other_formulas": [{"formula": "Th3N4", "space_group": "R-3m", "share_of_atoms": 0.389, "formation_energy_eV_per_atom": -1.84, "structure_is_from": "the Materials Project"}, {"formula": "LaN", "space_group": "I4mm", "share_of_atoms": 0.333, "formation_energy_eV_per_atom": -1.531, "structure_is_from": "our own calculations"}, {"formula": "Be3N2", "space_group": "Ia-3", "share_of_atoms": 0.278, "formation_energy_eV_per_atom": -1.219, "structure_is_from": "the Materials Project"}], "energy_above_that_mixture_meV_per_atom": 47}, "structure": {"cell": {"a": 6.991, "b": 3.498, "c": 7.54, "beta": 98.84}, "sites": [["La", "2e", 0.2106, 0.25, 0.1655], ["Be", "2e", 0.6009, 0.25, 0.0679], ["Th", "2e", 0.1969, 0.25, 0.6501], ["N", "2e", 0.4972, 0.25, 0.8544], ["N", "2e", 0.8448, 0.25, 0.127], ["N", "2e", 0.8492, 0.25, 0.586]], "relaxed_in": "r²SCAN", "before_relaxation": {"source": "a calculated one from the Alexandria database", "space_group": "P2_1/m", "cell": {"a": 6.998, "b": 3.502, "c": 7.543, "beta": 98.65}, "sites": [["La", "2e", 0.2105, 0.25, 0.1647], ["Be", "2e", 0.6008, 0.25, 0.0692], ["Th", "2e", 0.1965, 0.25, 0.6499], ["N", "2e", 0.4972, 0.25, 0.8541], ["N", "2e", 0.8459, 0.25, 0.1272], ["N", "2e", 0.8491, 0.25, 0.5862]]}}, "notes_on_the_results": {"notes": ["Through its 7 N, La shares faces with 2 La, edges with 2 La, 3 Be and 4 Th, and corners with 3 Be and 6 Th. Through its 4 N, Be shares edges with 3 La, 2 Be and 2 Th, and corners with 3 La, 2 Be (Be–N–Be 122°) and 1 Th. Through its 6 N, Th shares edges with 4 La, 2 Be and 4 Th, and corners with 6 La and 1 Be.", "The LaN in the mixture lies 12 meV per atom below a measured form, which is in space group Fm-3m (COD 1537959).", "No moments survive from a start with parallel spins.", "The band gap is indirect, from the zone-boundary point k = (0.5, 0.5, 0) to Γ. The least direct gap lies at Γ. Here k is in the reciprocal axes of the conventional cell.", "At its size, the gap in r²SCAN is typically 20 to 40% too narrow, by our tests, and can be under half the real one."]}, "run_times": {"relaxation_and_ground_state": ["The learned potential PET-MAD, first guess at the structure, which DFT may not use (12 atoms): 11 s on 4 vCPUs (Intel Xeon).", "Our DFT code, r²SCAN single point, 4 runs (12 atoms): from 11 s (72 k-points) to 38 s (256 k-points) on 4 vCPUs (Intel Xeon), summing to 83 s.", "Our DFT code, r²SCAN relaxation (12 atoms, 100 k-points, 7 steps): 15 s on 16 vCPUs (Intel Xeon).", "Our DFT code, r²SCAN single point with band energies (12 atoms, 140 k-points, bands at 210 k-points): 12 s on 16 vCPUs (Intel Xeon).", "Our DFT code, r²SCAN single point with band energies, 3 runs (12 atoms, 140 k-points): from 16 s to 37 s (both of those: bands at 15 k-points) on 4 vCPUs (Intel Xeon), summing to 72 s.", "Our DFT code, r²SCAN+SOC single point with band energies (12 atoms, 72 k-points, bands at 14 k-points): 9 s on 16 vCPUs (AMD EPYC).", "Together these used 21 vCPU-minutes."]}}